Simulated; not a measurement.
{"formula": "SrPdGa2Ge", "space_group": "Imm2", "property": "Bader charges", "method": {"name": "r²SCAN, with Bader's analysis of the density", "program": "our DFT code", "known_error": "In our tests on over 100 crystals, our DFT code's and VASP's mean charges of an element differed by 0.01 e in the median, and by about 0.3 e at most, in perchlorates, where our DFT code's match a calculation with all the electrons."}, "notes": ["Sites are numbered by element in the order of the structure's list, and are given only where an element's atoms differ by 0.05 e or more.", "A Bader charge is not an oxidation state: in a salt it's usually smaller, and in an alloy it also counts how the atoms share the space.", "Our own script averages the atoms' charges, and gives any maximum of the density on a bond between two like atoms of a non-metal or metalloid to those atoms.", "Electrons between the atoms, as in an electride, count as an atom's unless the density has a maximum there."], "values": {"mean_charges_e": {"Sr": 1.37, "Pd": -0.71, "Ga": -0.03, "Ge": -0.6}, "charges_of_unlike_sites_e": {"Ga1": -0.12, "Ga2": 0.07}, "mean_basin_volumes_Å3": {"Sr": 18.5, "Pd": 22.1, "Ga": 18.6, "Ge": 22.5}}, "structure": {"cell": {"a": 4.227, "b": 4.365, "c": 10.854}, "sites": [["Sr", "2a", 0, 0, 0], ["Pd", "2b", 0, 0.5, 0.2546], ["Ga", "2a", 0, 0, 0.621], ["Ga", "2b", 0, 0.5, 0.7481], ["Ge", "2a", 0, 0, 0.3835]], "relaxed_in": "r²SCAN", "starting_structure": "a calculated one from the Alexandria database"}, "ground_state": {"method": "r²SCAN", "program": "our DFT code", "energy_above_hull_meV_per_atom": 31, "magnetic_order": "none"}, "run_times": {"this_property": ["Our DFT code, r²SCAN single point with Bader charges (5 atoms, 864 k-points): 39 s on 4 vCPUs (Intel Xeon)."]}}